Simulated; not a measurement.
{"formula": "LiYF4", "space_group": "I4_1/a", "property": "Seebeck coefficient against doping and temperature", "of": {"carriers": "electrons"}, "method": {"name": "Boltzmann equation at a constant relaxation time, on r²SCAN's bands with spin–orbit coupling", "program": "The DFT code and BoltzTraP2 26.3.1", "known_error": "In our only tests with gaps over 1 eV in r²SCAN, on three oxides and TiCoSb, whose gaps reach 2.2 eV, it fell short of all 14 measured coefficients, typically by a third."}, "notes": ["BoltzTraP2 interpolated the bands from 80 k-points that symmetry leaves distinct, and misses further points near the edges by about 2 meV.", "Each mass is that of one parabolic band with as many electrons and the same conductivity or Seebeck coefficient.", "The values without an axis are for grains of all orientations side by side.", "While one sign of carrier conducts, the coefficient depends on how the relaxation time changes with energy, and not on its length. The second set of values has scattering in proportion to the density of states, which in doped crystals missed measurements by more, nearly always falling short, and sometimes had the wrong sign.", "Doping only moves the Fermi level in the static crystal's bands, which is crude at 10²¹ per cm³. Phonon drag and polarons are left out, and whether the crystal can be so doped or so heated isn't calculated.", "The remaining notes are on the crystal's structure and ground state.", "The gap of a halide in r²SCAN is typically 25 to 35% too narrow, by our tests."], "caution": "Some of these results are doubtful; see the notes after them.", "structure": {"origin_choice": 2, "cell": {"a": 5.158, "c": 10.73}, "sites": [["Li", "4a", 0, 0.25, 0.125], ["Y", "4b", 0, 0.25, 0.625], ["F", "16f", 0.1638, 0.0305, 0.794]], "relaxed_in": "r²SCAN", "starting_structure": "a measured one from the Crystallography Open Database"}, "values": {"net_doping_per_cm3": [1e+18, 1e+19, 1e+20, 1e+21], "seebeck_coefficient_microvolt_per_K": {"300 K": [-827, -629, -431, -233], "600 K": [-880, -682, -484, -285], "900 K": [-916, -718, -520, -322]}, "seebeck_coefficient_with_scattering_by_density_of_states_microvolt_per_K": {"300 K": [-701, -504, -308, -133], "600 K": [-1027, -830, -633, -452], "900 K": [-1075, -877, -678, -480]}, "seebeck_coefficient_by_axis_microvolt_per_K": {"a": {"300 K": [-830, -631, -433, -234], "600 K": [-880, -682, -484, -285], "900 K": [-915, -717, -519, -321]}, "c": {"300 K": [-821, -623, -425, -227], "600 K": [-880, -682, -484, -286], "900 K": [-920, -723, -524, -327]}}, "conductivity_over_relaxation_time_1e18_per_ohm_m_s": {"300 K": [0.0016, 0.016, 0.16, 1.5], "600 K": [0.00098, 0.0098, 0.097, 0.94], "900 K": [0.00079, 0.0079, 0.079, 0.77]}, "conductivity_over_relaxation_time_by_axis_1e18_per_ohm_m_s": {"a": {"300 K": [0.0018, 0.018, 0.18, 1.7], "600 K": [0.0011, 0.011, 0.11, 1.1], "900 K": [0.00089, 0.0089, 0.089, 0.87]}, "c": {"300 K": [0.0012, 0.012, 0.12, 1.1], "600 K": [0.00073, 0.0073, 0.073, 0.7], "900 K": [0.0006, 0.006, 0.06, 0.58]}}, "fermi_level_above_the_conduction_band_bottom_eV": {"300 K": [-0.19, -0.13, -0.07, -0.01], "600 K": [-0.44, -0.32, -0.2, -0.08], "900 K": [-0.7, -0.52, -0.34, -0.16]}, "conductivity_mass_in_electron_masses": {"300 K": [18, 18, 18, 19], "600 K": [29, 29, 29, 30], "900 K": [36, 36, 36, 36]}, "seebeck_mass_in_electron_masses": {"300 K": [13, 13, 13, 13], "600 K": [10, 10, 10, 9.8], "900 K": [8.8, 8.8, 8.8, 8.7]}, "highest_power_factor_over_relaxation_time_1e10_W_per_m_K2_s": {"300 K": 8.0, "600 K": 7.6, "900 K": 8.0}, "doping_at_that_power_factor_per_cm3": {"300 K": 1e+21, "600 K": 1e+21, "900 K": 1e+21}, "seebeck_coefficient_at_that_power_factor_microvolt_per_K": {"300 K": -233, "600 K": -285, "900 K": -322}, "gap_of_these_bands_eV": 8.92}, "ground_state": {"method": "r²SCAN", "program": "dft", "energy_above_hull_meV_per_atom": 0, "magnetic_order": "none"}, "notes_on_the_results": {"notes": ["The electrons are so heavy that they may hop rather than move in bands, which the calculation assumes.", "The bands have a gap of 8.92 eV, against a gap of 8.92 eV without spin–orbit coupling.", "Within 0.3 eV of their bottom, the conduction bands have minima at Γ (one valley), at a point near k = (0.42, 0.2, 0) (4 valleys, 0.02 eV higher), at Γ (one valley, 0.08 eV higher) and at Γ (one valley, 0.10 eV higher). Here k is in the reciprocal axes of the conventional cell. Valleys with a barrier of under 15 meV between them count as one.", "The highest power factor is sought among the dopings of 10¹⁷ to 10²¹ per cm³ that give the coefficient the carriers' own sign, and leave the Fermi level within 0.5 eV of the gap. At 300, 600 and 900 K it is still rising at one of those limits.", "The remaining notes are on the crystal's structure and ground state.", "Learned potentials relaxed some other structures of this formula and put them higher, and DFT didn't calculate them, so one may still be lower."]}, "run_times": {"this_property": ["r²SCAN+SOC single point with band energies, 3 runs (12 atoms, 75 k-points): from 5 s (bands at 11 k-points) to 13 s (bands at 66 k-points) on 16 vCPUs (AMD EPYC), summing to 27 s.", "BoltzTraP2, band interpolation and Boltzmann transport (12 atoms, 18 bands, 80 irreducible k-points): 9 s on 4 vCPUs (Intel Xeon).", "BoltzTraP2, band interpolation and search for valleys (12 atoms, 18 bands, 80 irreducible k-points): 3 s on 4 vCPUs (Intel Xeon).", "Together these used 8.0 vCPU-minutes."]}}